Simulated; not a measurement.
{"formula": "Rb6AlS4", "space_group": "P6_3mc", "property": "relaxed structure and formation energy", "method": {"name": "r²SCAN+rVV10", "program": "dft"}, "notes": ["A learned potential took the relaxation's first steps, and DFT finished it. No distortion of lower symmetry was looked for, except any that an order of spins or orbitals brings, so the crystal may be unstable against one.", "A label such as Rb1 counts that element's sites, in the structure's order.", "The formation energy is relative to bcc Rb, fcc Al and orthorhombic S₈.", "Our list of phases has no other structure of this formula, so none was compared.", "Its gap is called direct or indirect in the zone of the magnetic cell, which is twice as large as the crystal's primitive cell and folds its bands.", "r²SCAN+rVV10 can choose the wrong magnetic order, or give one to a crystal that really has none."], "values": {"formation_energy_eV_per_atom": -1.308, "energy_above_hull_meV_per_atom": 0, "cohesive_energy_eV_per_atom": 3.22, "band_gap_eV": 0.86, "gap_is_direct": false, "least_direct_gap_eV": 0.95, "density_g_per_cm3": 3.07, "volume_Å3_per_atom": 32.81, "magnetic_order": "antiferromagnetic", "kind_of_order_is_decided_in_this_method": true, "net_moment_μB_per_formula_unit": 0.0, "dimensions_of_bonding": 3, "is_polar": true, "nearest_neighbours_Å": {"Al–S": 2.29, "Rb–S": 3.31}, "neighbours": {"Rb1": "4 S (1 at 3.36, 2 at 3.43 and 1 at 3.54 Å) [RbS₄, with angles of 66, 99, 107 and 146°]", "Rb2": "6 S (2 at 3.31, 3 at 3.44 and 1 at 3.81 Å) and 1 Al at 3.60 Å", "Al": "4 S (3 at 2.29 and 1 at 2.31 Å) [AlS₄ tetrahedron]", "S1": "1 Al at 2.31 Å and 9 Rb (3 at 3.44, 3 at 3.54 and 3 at 3.81 Å)", "S2": "1 Al at 2.29 Å and 7 Rb at 3.31 to 3.44 Å"}, "shortest_distances_of_other_pairs_Å": {"Rb–Rb": 3.84}, "lowest_mixture_of_other_formulas": [{"formula": "Rb2S", "space_group": "Fm-3m", "share_of_atoms": 0.545, "formation_energy_eV_per_atom": -1.227, "structure_is_from": "the Materials Project"}, {"formula": "Rb3AlS3", "space_group": "C2/m", "share_of_atoms": 0.424, "formation_energy_eV_per_atom": -1.49, "structure_is_by_analogy": true}, {"formula": "Al", "share_of_atoms": 0.03}], "energy_above_that_mixture_meV_per_atom": -7}, "structure": {"cell": {"a": 10.324, "c": 7.821}, "sites": [["Rb", "6c", 0.1356, 0.8644, 0], ["Rb", "6c", 0.4703, 0.5297, 0.3059], ["Al", "2b", "1/3", "2/3", 0.7016], ["S", "2b", "1/3", "2/3", -0.0033], ["S", "6c", 0.2121, 0.7879, 0.6081]], "relaxed_in": "r²SCAN+rVV10", "before_relaxation": {"source": "a calculated one from the Alexandria database", "space_group": "P6_3mc", "cell": {"a": 10.568, "c": 7.962}, "sites": [["Rb", "6c", 0.1361, 0.8639, 0], ["Rb", "6c", 0.4693, 0.5307, 0.314], ["Al", "2b", "1/3", "2/3", 0.7106], ["S", "2b", "1/3", "2/3", 0.0029], ["S", "6c", 0.2138, 0.7862, 0.6167]]}}, "notes_on_the_results": {"notes": ["The hull is built from a list of measured and predicted phases of these elements, in the same method. Most of those were relaxed by a learned potential and then loosely by DFT, which in a few left the potential's cell as it was. Unlike the crystal, the competing phases and elements weren't searched for opposed orders of spins that no one atom holds, which could lower some of them.", "The relaxed crystal is itself among the listed phases, one from Alexandria.", "Each spin is spread over several atoms or lies between them. The spin density's absolute value adds up to 0.70 μB per formula unit, and the moments within atomic spheres, without their signs, to 0.03. The state that counts as parallel spins has a net moment of 0.64 μB per formula unit."], "on_the_method": {"known_error": "On compounds with a large volume per atom in our tests, it missed measured formation enthalpies by 0.06 eV per atom and volumes by 1.7% on average. Its competing phases and elements may have used any of our builds. Put on one zero, their energies agreed within 0.13 meV per atom in nine of ten, but about one magnetic run in fifty ended in another state."}}, "run_times": {"relaxation_and_ground_state": ["The learned potential PET-MAD, first guess at the structure, which DFT may not use (22 atoms): 10 s on 4 vCPUs (Intel Xeon).", "r²SCAN+rVV10 single point, 14 runs: from 7 s (22 atoms, 80 k-points) to 62 s (22 atoms, 80 k-points, spin-polarised, light settings) on 16 vCPUs, summing to 4.7 min.", "r²SCAN+rVV10 relaxation, 2 runs (22 atoms, 80 k-points, 5 steps): 23 s (spin-polarised) and 36 s on 16 vCPUs.", "r²SCAN+rVV10 single point, 11 runs (spin-polarised): from 37 s (22 atoms, 36 k-points, light settings) to 4.8 min (44 atoms, 32 k-points, light settings) on 4 vCPUs (Intel Xeon), summing to 24 min.", "r²SCAN+rVV10 single point, 5 runs (44 atoms, spin-polarised): from 94 s (32 k-points, light settings) to 5.1 min (126 k-points) on 16 vCPUs (Intel Xeon), summing to 15 min.", "r²SCAN+rVV10 single point with band energies, 3 runs (44 atoms, 126 k-points, spin-polarised): from 7.5 min to 8.8 min (both of those: bands at 32 k-points) on 16 vCPUs (Intel Xeon), summing to 24 min.", "Together these used 13 vCPU-hours."]}}